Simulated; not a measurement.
{"formula": "Tl3CuCd2F9", "space_group": "C2/m", "property": "refractive index and optical absorption", "method": {"name": "r²SCAN by independent particles, moved to HSE06's gap, without excitons, local fields, phonons or spin–orbit coupling", "program": "dft", "known_error": "We have no test on magnets, and in our tests on 54 other crystals with direct gaps over 1.2 eV, it missed the refractive index measured below the gap by 3% on average."}, "notes": ["The onsets share the error of HSE06's gap. In our tests on 44 magnetic insulators of 3d metals, HSE06 missed the measured gap, mostly an edge of absorption, by 0.7 eV on average, and was usually too wide.", "Coordinates of k are in the reciprocal axes of the conventional cell.", "The remaining notes are on the crystal's structure and ground state.", "r²SCAN can choose the wrong magnetic order, or give one to a crystal that really has none."], "caution": "Some of these results are doubtful; see the notes after them.", "values": {"refractive_index_at_long_wavelengths": 1.69, "electronic_permittivity": 2.87, "refractive_index_at_589_nm": 1.71, "refractive_index_at_589_nm_by_polarisation": {"at 43° from a": 1.7, "along b": 1.72, "at 45° from c": 1.72}, "birefringence_at_long_wavelengths": 0.021, "birefringence_at_589_nm": 0.023, "abbe_number": 51, "onset_of_direct_absorption_at_1_per_μm_eV": 4.24, "onset_above_band_gap_eV": 0.12, "onset_of_direct_absorption_at_10_per_μm_eV": 6.6, "direct_absorption_at_589_nm_per_μm": 0, "efficiency_of_an_ideal_solar_cell_0.5_μm_thick_by_direct_absorption_percent": 0.0}, "structure": {"cell": {"a": 10.724, "b": 5.995, "c": 7.469, "beta": 92.44}, "sites": [["Tl", "2a", 0, 0, 0], ["Tl", "4i", 0.3256, 0, 0.6679], ["Cu", "2c", 0, 0, 0.5], ["Cd", "4i", 0.3403, 0, 0.1788], ["F", "2b", 0, 0.5, 0], ["F", "4e", 0.25, 0.25, 0], ["F", "4i", 0.1826, 0, 0.3543], ["F", "8j", 0.0662, 0.2271, 0.6599]], "relaxed_in": "r²SCAN", "starting_structure": "a calculated one from the Alexandria database"}, "ground_state": {"method": "r²SCAN", "program": "dft", "energy_above_hull_meV_per_atom": 11, "magnetic_order": "ferromagnetic", "kind_of_order_is_decided_in_this_method": false}, "notes_on_the_results": {"notes": ["Every transition is moved up by 3.00 eV, which makes the least direct gap 4.24 eV, as in HSE06. The band gap in HSE06 is 4.12 eV, and without phonons nothing is absorbed between the two.", "The transition across r²SCAN's least direct gap, at a point near k = (0.02, 0.45, −0.5), is weak: its Kane energy 2|p|²/m is 0.08 eV, as a mean over polarisations. No transition at that point up to 3.0 eV higher has a mean Kane energy of 1 eV.", "Some polarisation reaches 1 per μm at 4.24 eV, and each has done so by 6.15 eV. But they don't all reach it at once until 6.53 eV.", "Up to 11 eV, the mean ε₂, smoothed by 0.1 eV, has peaks of 0.33 at 4.4 eV, 3.4 at 9.0 eV and 3.5 at 10.0 eV.", "The shift exceeds the gap that it corrects, so the strength of the absorption near the edge is uncertain. Where that absorption is strong, the index is uncertain too, even at long wavelengths. In a magnet one shift for all transitions is crude, and those within an ion's own shell, which colour many such crystals, are missing. If p, d or f levels of Tl form a band edge, spin–orbit coupling mixes them, which can brighten a weak or forbidden transition, though not one that parity forbids, and can shrink the spread between polarisations.", "The remaining notes are on the crystal's structure and ground state.", "The crystal's relaxation began in space group P-3m1 with 15 atoms in the primitive cell, and didn't keep that symmetry.", "The magnetic order is undecided, since an order that lay near or below parallel spins in rougher runs has no final run on this structure.", "Without a U, the gap in r²SCAN of a compound with moments on an open d shell can be several times too narrow."]}, "run_times": {"this_property": ["HSE06 single point with band energies (15 atoms, 36 k-points, bands at 5 k-points, spin-polarised): 1.7 min on 16 vCPUs (Intel Xeon).", "r²SCAN single point with independent-particle optics (15 atoms, 160 k-points, 80-point k-mesh for the optics, 131 bands, k·p interpolation between the k-points, spin-polarised): 62 s on 16 vCPUs (Intel Xeon).", "r²SCAN single point with independent-particle optics (15 atoms, 160 k-points, 1 k-point for the optics, 21 empty bands, spin-polarised): 52 s on 16 vCPUs (Intel Xeon).", "Together these used 57 vCPU-minutes."]}}